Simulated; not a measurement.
{"formula": "TiTaFe2", "space_group": "Fm-3m", "property": "Bader charges", "method": {"name": "r²SCAN, with Bader's analysis of the density", "program": "our DFT code", "known_error": "In our tests on over 100 crystals, our DFT code's and VASP's mean charges of an element differed by 0.01 e in the median, and by about 0.3 e at most, in perchlorates, where our DFT code's match a calculation with all the electrons."}, "notes": ["A Bader charge is not an oxidation state: in a salt it's usually smaller, and in an alloy it also counts how the atoms share the space.", "Our own script averages the atoms' charges, and gives any maximum of the density on a bond between two like atoms of a non-metal or metalloid to those atoms.", "Electrons between the atoms, as in an electride, count as an atom's unless the density has a maximum there.", "The values leave out spin–orbit coupling.", "The remaining notes are on the crystal's structure and ground state.", "r²SCAN puts the magnetic metals Cr, Fe and Co too low in energy beside many of their compounds, so one that has been made can seem unstable, most of all where that element is among its competing phases.", "r²SCAN can give a metal moments that are too large, or that the real one lacks, and can choose the wrong order."], "values": {"mean_charges_e": {"Ti": 1.33, "Ta": 0.71, "Fe": -1.02}, "mean_basin_volumes_Å3": {"Ti": 9.6, "Ta": 15.2, "Fe": 15.1}}, "structure": {"cell": {"a": 6.036}, "sites": [["Ti", "4a", 0, 0, 0], ["Ta", "4b", 0.5, 0.5, 0.5], ["Fe", "8c", 0.25, 0.25, 0.25]], "relaxed_in": "r²SCAN", "starting_structure": "a calculated one from the Materials Project"}, "ground_state": {"method": "r²SCAN", "program": "our DFT code", "energy_above_hull_meV_per_atom": 29, "magnetic_order": "ferrimagnetic"}, "run_times": {"this_property": ["Our DFT code, r²SCAN single point with Bader charges (4 atoms, 16×16×16 k-mesh, spin-polarised): 50 s on 4 vCPUs (AMD EPYC)."]}}